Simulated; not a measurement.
{"formula": "C13H17NO2Se", "space_group": "P-1", "property": "Bader charges", "method": {"name": "r²SCAN+rVV10, with Bader's analysis of the density", "program": "our DFT code", "known_error": "In our tests on over 100 crystals, our DFT code's and VASP's mean charges of an element differed by 0.01 e in the median, and by about 0.3 e at most, in perchlorates, where our DFT code's match a calculation with all the electrons."}, "notes": ["Sites are numbered by element in the order of the structure's list, and are given only where an element's atoms differ by 0.05 e or more.", "A Bader charge is not an oxidation state: in a salt it's usually smaller, and in an alloy it also counts how the atoms share the space.", "Our own script averages the atoms' charges, and gives any maximum of the density on a bond between two like atoms of a non-metal or metalloid to those atoms.", "The remaining notes are on the crystal's structure and ground state.", "In a crystal of molecules, the gap in r²SCAN+rVV10 was typically 35 to 45% narrower than by G₀W₀ in our tests."], "caution": "The crystal's structure or ground state is in some doubt; see the notes after the results.", "values": {"mean_charges_e": {"C": 0.2, "H": 0.07, "O": -1.21, "N": -1.29, "Se": -0.14}, "charges_of_unlike_sites_e": {"C1": 0.06, "C2": 0.38, "C3": 0.38, "C4": -0.04, "C5": -0.02, "C6": -0.03, "C7": 1.65, "C8": -0.01, "C9": -0.04, "C10": -0.04, "C11": 0.41, "C12": -0.03, "C13": -0.04, "H1": 0.01, "H2": 0.09, "H3": 0.04, "H4": 0.07, "H5": 0.49, "H6": 0.01, "H7": 0.01, "H8": 0.02, "H9": 0.01, "H10": 0.01, "H11": 0.07, "H12": 0.06, "H13": 0.08, "H14": 0.06, "H15": 0.07, "H16": 0.05, "H17": 0.05, "O1": -1.26, "O2": -1.16}, "mean_basin_volumes_Å3": {"C": 9.3, "H": 6.6, "O": 15.5, "N": 12.5, "Se": 37.8}}, "structure": {"cell": {"a": 8.604, "b": 9.144, "c": 9.797, "alpha": 105.63, "beta": 107.25, "gamma": 108.01}, "sites": [["C", "2i", -0.0124, 0.2177, 0.2234], ["C", "2i", 0.0342, 0.0782, 0.258], ["C", "2i", 0.1053, 0.2278, 0.8477], ["C", "2i", 0.1311, 0.3895, 0.3436], ["C", "2i", 0.1957, 0.8051, 0.776], ["C", "2i", 0.2131, 0.5324, 0.0015], ["C", "2i", 0.2205, 0.101, 0.267], ["C", "2i", 0.2372, 0.3848, 0.9822], ["C", "2i", 0.3418, 0.6834, 0.1217], ["C", "2i", 0.3923, 0.3915, 0.0892], ["C", "2i", 0.4743, 0.792, 0.5744], ["C", "2i", 0.4791, 0.4572, 0.791], ["C", "2i", 0.4974, 0.6894, 0.2246], ["H", "2i", 0.0185, 0.7934, 0.8926], ["H", "2i", 0.0328, 0.0818, 0.3702], ["H", "2i", 0.0923, 0.4869, 0.3224], ["H", "2i", 0.0924, 0.5263, 0.9194], ["H", "2i", 0.1586, 0.0864, 0.9693], ["H", "2i", 0.1449, 0.3999, 0.461], ["H", "2i", 0.1923, 0.8008, 0.6625], ["H", "2i", 0.2275, 0.7037, 0.7954], ["H", "2i", 0.262, 0.4141, 0.34], ["H", "2i", 0.3039, 0.924, 0.8655], ["H", "2i", 0.3205, 0.7964, 0.1339], ["H", "2i", 0.3558, 0.4513, 0.7126], ["H", "2i", 0.3894, 0.7296, 0.4505], ["H", "2i", 0.4172, 0.2803, 0.0745], ["H", "2i", 0.3988, 0.1928, 0.6832], ["H", "2i", 0.4322, 0.7149, 0.6357], ["H", "2i", 0.472, 0.9131, 0.6232], ["O", "2i", 0.2513, 0.0537, 0.1533], ["O", "2i", 0.3468, 0.1834, 0.4109], ["N", "2i", 0.0946, 0.0848, 0.8624], ["Se", "2i", 0.0344, 0.7717, 0.3337]], "relaxed_in": "r²SCAN+rVV10", "starting_structure": "a measured one from the Crystallography Open Database"}, "ground_state": {"method": "r²SCAN+rVV10", "program": "our DFT code", "energy_above_hull_meV_per_atom": 154, "magnetic_order": "none"}, "notes_on_the_results": {"notes": ["The remaining notes are on the crystal's structure and ground state.", "The crystal's relaxation moved far from the starting structure.", "Its volume ends 8% smaller than in the measured structure from which it began. The calculation leaves out thermal and zero-point expansion."]}, "run_times": {"this_property": ["Our DFT code, r²SCAN+rVV10 single point with Bader charges (68 atoms, 80 k-points): 51 s on 16 vCPUs (Intel Xeon)."]}}